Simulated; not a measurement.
{"formula": "Rb2AgInAs2", "space_group": "Ibam", "property": "spin–orbit splittings at the band edges", "method": {"name": "r²SCAN with spin–orbit coupling", "program": "dft", "known_error": "In our tests on 11 semiconductors with no atom heavier than tellurium, r²SCAN's split-off energies were typically 5% under the measured ones (in Carrier and Wei, arXiv:cond-mat/0403409), while its gaps are usually too narrow, and its spin splittings have had only one test against measurement (Sakano et al., arXiv:1205.3005)."}, "notes": ["The bands, and so the gap, were made self-consistent with spin–orbit coupling, with no atom moved.", "The crystal has an inversion, which with time reversal keeps every level twofold, so no band's spins are split.", "Coordinates of k are in the reciprocal axes of the conventional cell."], "caution": "The crystal's structure or ground state is in some doubt; see the notes after the results.", "values": {"r²SCAN_gap_without_the_coupling_eV": 0.65, "r²SCAN_gap_with_the_coupling_eV": 0.58, "valence_top_at": "zone-boundary point k = (0, 1, 0)", "conduction_bottom_at": "Γ", "valence_spin_splitting_meV": 0, "valence_spin_splitting_coefficient_α_eV_Å": 0, "conduction_spin_splitting_meV": 0, "conduction_spin_splitting_coefficient_α_eV_Å": 0}, "structure": {"cell": {"a": 6.463, "b": 16.159, "c": 6.551}, "sites": [["Rb", "8j", 0.2286, 0.1742, 0], ["Ag", "4a", 0, 0, 0.25], ["In", "4b", 0.5, 0, 0.25], ["As", "8j", 0.2329, 0.4029, 0]], "relaxed_in": "r²SCAN+rVV10", "starting_structure": "a calculated one from the Alexandria database"}, "ground_state": {"method": "r²SCAN+rVV10", "program": "dft", "energy_above_hull_meV_per_atom": 28, "magnetic_order": "none"}, "notes_on_the_results": {"notes": ["Without the coupling, neither edge is a threefold level that lies clear of the other bands, so no split-off energy is given.", "The remaining notes are on the crystal's structure and ground state.", "At its size, the gap in r²SCAN+rVV10 is typically 20 to 40% too narrow, by our tests, and can be under half the real one."]}, "run_times": {"this_property": ["r²SCAN single point, 2 runs (12 atoms): 13 s (32 k-points) and 22 s (120 k-points) on 4 vCPUs (Intel Xeon).", "r²SCAN single point with band energies (12 atoms, 64 k-points, bands at 81 k-points): 18 s on 16 vCPUs (Intel Xeon).", "r²SCAN single point with band energies (12 atoms, 64 k-points, bands at 10 k-points): 21 s on 4 vCPUs (Intel Xeon).", "r²SCAN+SOC single point with band energies (12 atoms, 48 k-points, with a search for the band edges over many further k-points): 34 s on 16 vCPUs (Intel Xeon).", "Together these used 18 vCPU-minutes."]}}